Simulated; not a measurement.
{"formula": "Ag2MgGeTe4", "space_group": "I-42m", "property": "piezoelectric response", "method": {"name": "r²SCAN+rVV10, from the Berry phases and stresses of strained cells, the Born charges and the vibrations at Γ, at 0 K, with the response to a field in r²SCAN", "program": "dft", "known_error": "In our tests of r²SCAN on three crystals like wurtzite, d₃₃ was 2 to 20% from the measured one, and a soft crystal's coefficients, or those whose electrons' and atoms' parts largely cancel, can be much further off."}, "notes": ["The coefficients are the independent ones of one domain, in Voigt's notation, with x along a and y in the plane of a and b. e is for a held strain, and d for a free crystal.", "The remaining notes are on the crystal's structure and ground state.", "The ground state's two gaps alone don't show whether spin–orbit coupling has inverted the bands.", "r²SCAN+rVV10 puts Cu's and Ag's filled d levels too high, so such a compound's gap is typically 0.6 to 1.1 eV too narrow, and can close.", "With spin–orbit coupling a gap in r²SCAN+rVV10 is usually too narrow, unless the bands are inverted, so it needn't be nearer the real one than the gap without."], "caution": "Some of these results are doubtful; see the notes after them.", "values": {"largest_longitudinal_e_C_per_m2": 0.08, "largest_longitudinal_d_pC_per_N": 2.3, "largest_shear_d_pC_per_N": 4.3, "size_of_hydrostatic_d_pC_per_N": 0.0, "largest_longitudinal_g_mV_m_per_N": 21.0, "largest_thickness_coupling_k2_percent": 0.1, "largest_shear_thickness_coupling_k2_percent": 0.3, "largest_clamped_film_e31f_C_per_m2": 0.08, "largest_harvesting_figure_GPa": 0.1, "e_C_per_m2": {"e14": -0.07, "e36": -0.08}, "d_pC_per_N": {"d14": -3.7, "d36": -4.3}, "elastic_constants_GPa": {"C11": 56.2, "C12": 40.7, "C13": 39.4, "C33": 55.2, "C44": 17.7, "C66": 18.6}}, "structure": {"cell": {"a": 6.314, "c": 12.623}, "sites": [["Ag", "4d", 0, 0.5, 0.25], ["Mg", "2a", 0, 0, 0], ["Ge", "2b", 0, 0, 0.5], ["Te", "8i", 0.2353, 0.2353, 0.3769]], "relaxed_in": "r²SCAN+rVV10", "starting_structure": "a calculated one, made by putting other elements into a structure from the Materials Project or the Crystallography Open Database and relaxing it with the learned potential PET-OMat"}, "ground_state": {"method": "r²SCAN+rVV10", "program": "dft", "energy_above_hull_meV_per_atom": 37, "magnetic_order": "none"}, "notes_on_the_results": {"notes": ["The longitudinal e is largest in size along (x, y, z) = (0.58, 0.58, 0.58), at −0.08 C/m². Of that, +0.60 comes from the electrons with the atoms held, and −0.68 from the atoms' shifts.", "A plate's most nearly longitudinal thickness vibration has a coupling k² of up to 0.1%, with the plate's normal along (x, y, z) = (0.57, 0.57, 0.58). Along it, the static permittivity with the cell held is 12.2, and the stiffness against stretching is 69 GPa. A shear thickness vibration's k² is up to 0.3%, with the normal along (x, y, z) = (0.70, 0.00, 0.71). Its motion is along (x, y, z) = (0.00, 1.00, 0.00), with an e of 0.07 C/m² in size and a stiffness at zero field of 18.1 GPa. The static permittivity along that normal is 12.2.", "In a film that its substrate holds in the plane, the transverse coefficient e₃₁,f, which is the charge on its faces for a stretch in the plane, is up to 0.08 C/m² in size, with the film's normal along (x, y, z) = (0.57, 0.57, 0.60). With that normal, e₃₁,f is +0.08 C/m² for any stretch in the plane. Of the +0.08, −0.55 comes from the electrons with the atoms held, and +0.63 from the atoms' shifts. The harvesting figure e₃₁,f²/ε is up to 0.1 GPa, with the normal along (x, y, z) = (0.57, 0.57, 0.60), where the film's relative permittivity is 12.2.", "In size, the largest longitudinal d is 2.3 pC/N, along (x, y, z) = (0.58, 0.58, 0.58). The largest voltage coefficient g of a plate with electrodes on its faces, which is d over the free crystal's permittivity, both along its normal, is 21.0 mV m/N, along (x, y, z) = (0.58, 0.58, 0.57). The largest shear coefficient of any cut is 4.3 pC/N in size, with the field along c, and the shear in the plane normal to the field. The crystal isn't polar, so an equal pressure on all sides gives no polarisation.", "No total e here reaches 0.1 C/m², and two programs' values can differ by 0.02 C/m², so e and the figures that follow from it are rough.", "Spin–orbit coupling more than halves the gap in r²SCAN+rVV10, so these values, which leave it out, may be far off."]}, "run_times": {"this_property": ["r²SCAN+rVV10 finite-difference Γ-point phonons with their ground state (8 atoms, 147 k-points): 73 s on 16 vCPUs (AMD EPYC).", "r²SCAN DFPT permittivity and Born charges with their ground state (8 atoms, 147 k-points, 147-point k-mesh for the density and further k-points of its own for the field's response): 37 s on 16 vCPUs (AMD EPYC).", "r²SCAN+rVV10 single point with Berry-phase polarisation, 3 runs (8 atoms, 7×7×7 k-mesh): 81 s to 1.7 min each on 4 vCPUs (AMD EPYC), summing to 4.8 min.", "r²SCAN+rVV10 single point with Berry-phase polarisation, 2 runs (8 atoms, 7×7×7 k-mesh): 62 to 76 s each on 16 vCPUs (AMD EPYC).", "Together these used 85 vCPU-minutes."]}}